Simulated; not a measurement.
{"material": "amorphous SiO₂/largely crystalline HfO₂ with an oxide layer of 75% Zr and 25% Ta", "family": "dipole layers between amorphous silica and largely crystalline hafnia", "design": {"dopant": "Zr", "codopant": "Ta", "share": 25}, "added_cations_1e14_per_cm2": {"Ta": 1.81, "Zr": 5.44}, "method": "Learned potentials made this structure. NEP89 quenched the two films, and PET-MAD relaxed them, and then, with every mass set to 25 u, melted the middle of the stack at 5000 K, held it at 3200 K for 4.5 ps, cooled it to 1400 K in 9 ps and then to 100 K, and relaxed it. r²SCAN at 500 eV (PAW, Γ point, dipole correction) then relaxed it for up to 12 steps, towards 0.12 eV/Å. Atoms tagged 0 stayed where the potentials put them, and those tagged 2 moved as one body. The undoped stacks' and crystalline oxides' values were calculated beforehand in the DFT code, with the same PAW files. A threshold shift is the vacuum step of a blank, which is the same stack with a layer of HfO₂, less this stack's.", "check_against_measurements": "This method missed its check: for six elements, differences between mean shifts were 0.32 V off, where 0.25 was allowed and predicting no change gives 0.44. That supports a large change's direction, and not its size. The other quantities are unchecked. No measured shift was compared for Zr.", "limits": "There is no silicon channel, gate metal or fixed charge, and the layer was put at the interface by hand. The potentials have no explicit long-range electrostatics. PET-MAD's energies favour large dipoles more than r²SCAN's do, so it probably exaggerates differences between layers. The slab's free faces can set its gap. The melt's height is fixed by an assumed volume for each oxide, which the added thickness mostly repeats.", "note": "This is one small glass. Its step scatters from glass to glass by 0.6 to 1.2 V, depending on the layer, so only the mean of many is a prediction. A state's shares are as the DFT code divides it among the atoms, and another division would give other shares.", "zero_of_the_shifts": "The blank only adds HfO₂ to HfO₂, which should shift nothing, yet its vacuum step lies 0.26 ± 0.05 V from that of the stack with no layer, for an unknown cause. So the zero of these shifts is unsure by about that much, and those from the blank were mostly more negative than the measured ones. This layer's mean shift is negative from the blank and positive from the stack with no layer, so the calculation doesn't show which way it moves a threshold.", "threshold_shift_of_all_cells_V": {"mean": -0.126, "standard_error": 0.059, "cells": 127, "mean_from_the_stack_with_no_layer": 0.139}, "r2SCAN": {"vacuum_step_hafnia_less_silica_eV": -1.515, "slab_gap_eV": 4.232, "highest_filled_state_shares": {"O": 0.95, "Si": 0.0, "Hf": 0.04, "Zr": 0.0, "Ta": 0.0}, "lowest_empty_state_shares": {"O": 0.33, "Si": 0.0, "Hf": 0.07, "Zr": 0.4, "Ta": 0.19}, "threshold_shift_V": 0.413, "largest_force_left_eV_per_angstrom": 0.062, "dopants": {"Ta": {"effective_coordination_number": 4.93, "oxygen_bond_angstrom": 1.936, "share_of_its_oxygens_on_Si": 0.1, "share_of_its_oxygens_on_Hf": 0.6}, "Zr": {"effective_coordination_number": 5.15, "oxygen_bond_angstrom": 2.074, "share_of_its_oxygens_on_Si": 0.33, "share_of_its_oxygens_on_Hf": 0.46}}, "Si_O_Si_bridges": 43, "oxygens_on_one_Si": 10, "O_O_bonds": 0}, "structure_from_the_learned_potentials": {"cell_angstrom": [10.5, 10.5, 29.0], "elements": "O Si O Si O O Si Si O Si O Si O O O O Si O O O O Si Si O O O Si O O O O O Si O O O O Si O O O O Si O O Si Si Si O O O Si O O Si O O O O O O Si Si O O O O O Si Si Si Si O O O O O Hf O Hf O Hf O O O O Hf O O O Hf O O O Hf Hf O O O O O Hf O O O Hf O O O O O Hf Hf Hf Hf Hf Hf O O Hf O O O O Hf Hf O Hf O O Hf O Hf O O O O Hf Hf Hf O O O O O O Zr O O Zr O O Zr Zr O O O Ta Ta O Zr O O Zr O O O O O", "tags": "1100011110000011101010000110011010101000100101000000110010011111111111001212111211112212122112111112212212221221121221222122121222221111221212111111111111111111111111111", "positions_angstrom": [[2.914, 0.025, 12.786], [7.068, 2.507, 10.989], [5.775, 4.204, 5.341], [0.482, 7.724, 5.984], [7.397, 4.171, 7.351], [2.945, 3.725, 9.766], [5.516, 0.164, 10.475], [4.453, 10.175, 13.173], [5.692, 1.666, 11.023], [7.151, 4.893, 5.904], [1.87, 5.605, 8.22], [2.647, 4.184, 8.23], [4.549, 8.046, 6.242], [10.038, 4.964, 7.216], [7.22, 2.836, 9.427], [5.841, 5.814, 10.597], [5.736, 7.08, 9.668], [0.224, 9.252, 5.44], [7.218, 7.828, 9.712], [6.677, 8.81, 7.355], [4.142, 4.656, 12.102], [1.114, 0.074, 5.893], [10.056, 5.0, 5.585], [2.691, 8.866, 8.145], [0.391, 0.531, 7.261], [1.593, 5.203, 11.453], [2.79, 4.091, 11.338], [0.072, 7.45, 7.56], [1.223, 1.496, 5.112], [10.197, 5.731, 9.703], [0.818, 9.021, 13.258], [8.544, 4.627, 5.08], [3.26, 9.107, 9.652], [0.797, 4.043, 5.104], [0.457, 0.715, 11.83], [3.434, 2.932, 5.396], [6.801, 10.304, 9.537], [5.918, 7.465, 6.873], [4.088, 4.281, 7.495], [10.306, 6.548, 5.102], [4.539, 8.685, 13.878], [8.363, 1.619, 7.446], [0.286, 5.98, 8.24], [10.39, 3.305, 10.984], [2.669, 10.062, 5.946], [5.716, 5.044, 11.99], [9.507, 0.617, 8.068], [7.537, 9.067, 8.701], [5.611, 6.534, 8.166], [2.092, 7.518, 5.932], [8.942, 9.605, 8.173], [4.738, 3.371, 6.298], [8.402, 1.752, 11.555], [9.93, 1.173, 9.512], [7.131, 2.637, 7.836], [1.788, 3.089, 7.358], [6.761, 3.8, 11.901], [5.706, 2.26, 7.069], [6.842, 6.506, 5.936], [6.303, 5.931, 13.186], [4.122, 10.494, 9.657], [9.957, 1.73, 11.014], [8.536, 2.848, 15.519], [7.004, 2.484, 15.89], [2.444, 2.864, 12.316], [4.391, 7.954, 10.001], [5.377, 9.842, 11.862], [2.024, 9.22, 10.732], [1.523, 9.987, 12.126], [0.026, 4.932, 11.084], [1.808, 2.898, 5.72], [3.081, 8.616, 6.58], [3.771, 10.161, 18.161], [2.073, 8.993, 23.916], [7.646, 2.792, 18.757], [5.573, 8.991, 23.912], [4.002, 7.58, 17.718], [0.338, 6.934, 19.74], [2.147, 4.446, 16.985], [3.824, 2.594, 23.478], [1.992, 5.444, 20.199], [3.89, 1.235, 19.637], [5.527, 7.827, 19.826], [9.304, 8.879, 16.223], [3.826, 4.063, 22.087], [7.326, 4.062, 22.096], [5.698, 3.832, 18.835], [2.082, 6.55, 23.86], [0.794, 3.241, 15.004], [0.323, 4.066, 22.099], [7.323, 2.589, 23.482], [8.49, 4.007, 14.368], [5.549, 10.462, 20.111], [9.073, 6.549, 23.867], [3.903, 6.582, 19.691], [0.329, 1.157, 19.648], [3.137, 3.032, 19.796], [0.343, 8.435, 18.294], [2.059, 0.292, 20.204], [2.077, 3.742, 23.908], [7.327, 1.337, 21.896], [5.634, 9.165, 18.255], [3.832, 6.591, 21.902], [0.316, 1.34, 21.901], [2.261, 7.842, 19.626], [5.576, 5.18, 22.384], [0.321, 9.312, 22.102], [7.326, 6.59, 21.905], [1.859, 7.259, 16.249], [3.822, 9.311, 22.095], [9.071, 3.74, 23.916], [8.987, 4.277, 18.607], [1.758, 3.913, 18.838], [3.825, 7.842, 23.488], [2.322, 8.766, 17.74], [0.323, 7.845, 23.495], [9.073, 5.181, 22.392], [10.439, 3.147, 19.55], [5.575, 1.297, 23.848], [7.324, 7.842, 23.492], [3.822, 1.336, 21.896], [9.071, 5.509, 20.254], [7.326, 9.309, 22.098], [5.575, 6.547, 23.861], [0.538, 5.033, 15.896], [0.322, 2.593, 23.486], [5.618, 2.472, 20.253], [5.574, 10.425, 22.379], [0.326, 6.592, 21.91], [9.071, 8.993, 23.92], [2.072, 10.429, 22.385], [5.571, 3.739, 23.908], [7.32, 6.779, 19.737], [9.383, 3.808, 16.668], [4.416, 3.85, 15.315], [0.136, 5.578, 18.131], [2.072, 1.301, 23.852], [9.072, 10.429, 22.386], [7.216, 1.184, 19.825], [2.076, 5.182, 22.386], [9.027, 8.009, 19.784], [9.07, 1.298, 23.859], [9.465, 1.533, 15.412], [4.161, 5.115, 18.215], [5.062, 0.817, 14.132], [1.512, 1.94, 18.005], [3.601, 5.804, 16.27], [9.494, 5.591, 12.121], [10.032, 0.385, 17.922], [8.329, 5.83, 13.65], [1.433, 9.853, 16.128], [7.217, 5.261, 18.356], [0.41, 8.339, 15.101], [0.86, 1.339, 16.205], [5.405, 6.467, 15.687], [9.056, 0.32, 20.285], [4.863, 2.153, 17.826], [8.985, 9.192, 18.026], [5.99, 8.007, 14.886], [5.865, 9.285, 16.21], [2.661, 3.344, 14.243], [7.347, 10.396, 18.248], [2.823, 1.711, 15.445], [5.045, 2.01, 15.793], [7.354, 7.938, 18.006], [7.72, 7.771, 14.248], [10.021, 6.453, 14.879], [2.289, 5.326, 14.672], [5.58, 5.323, 20.306]]}, "structure_after_r2SCAN": {"cell_angstrom": [10.5, 10.5, 29.0], "elements": "O Si O Si O O Si Si O Si O Si O O O O Si O O O O Si Si O O O Si O O O O O Si O O O O Si O O O O Si O O Si Si Si O O O Si O O Si O O O O O O Si Si O O O O O Si Si Si Si O O O O O Hf O Hf O Hf O O O O Hf O O O Hf O O O Hf Hf O O O O O Hf O O O Hf O O O O O Hf Hf Hf Hf Hf Hf O O Hf O O O O Hf Hf O Hf O O Hf O Hf O O O O Hf Hf Hf O O O O O O Zr O O Zr O O Zr Zr O O O Ta Ta O Zr O O Zr O O O O O", "tags": "1100011110000011101010000110011010101000100101000000110010011111111111001212111211112212122112111112212212221221121221222122121222221111221212111111111111111111111111111", "positions_angstrom": [[2.949, -0.195, 12.805], [7.098, 2.451, 11.003], [5.775, 4.204, 5.341], [0.482, 7.724, 5.984], [7.397, 4.171, 7.351], [2.925, 3.699, 9.756], [5.522, 0.112, 10.513], [4.481, 9.875, 13.174], [5.737, 1.594, 11.109], [7.151, 4.893, 5.904], [1.87, 5.605, 8.22], [2.647, 4.184, 8.23], [4.549, 8.046, 6.242], [10.038, 4.964, 7.216], [7.194, 2.798, 9.435], [5.903, 5.806, 10.591], [5.759, 7.07, 9.666], [0.224, 9.252, 5.44], [7.238, 7.819, 9.7], [6.677, 8.81, 7.355], [4.165, 4.614, 12.032], [1.114, 0.074, 5.893], [10.056, 5.0, 5.585], [2.691, 8.866, 8.145], [0.391, 0.531, 7.261], [1.595, 5.125, 11.496], [2.799, 4.024, 11.342], [0.072, 7.45, 7.56], [1.223, 1.496, 5.112], [10.22, 5.684, 9.708], [0.809, 8.862, 13.25], [8.544, 4.627, 5.08], [3.262, 9.07, 9.655], [0.797, 4.043, 5.104], [0.493, 0.613, 11.837], [3.434, 2.932, 5.396], [6.786, 10.289, 9.536], [5.918, 7.465, 6.873], [4.088, 4.281, 7.495], [10.306, 6.548, 5.102], [4.582, 8.354, 13.777], [8.363, 1.619, 7.446], [0.286, 5.98, 8.24], [10.448, 3.221, 10.957], [2.669, 10.062, 5.946], [5.725, 5.002, 11.952], [9.507, 0.617, 8.068], [7.537, 9.067, 8.701], [5.611, 6.534, 8.166], [2.092, 7.518, 5.932], [8.942, 9.605, 8.173], [4.738, 3.371, 6.298], [8.442, 1.712, 11.564], [9.94, 1.119, 9.522], [7.131, 2.637, 7.836], [1.788, 3.089, 7.358], [6.798, 3.773, 11.894], [5.706, 2.26, 7.069], [6.842, 6.506, 5.936], [6.29, 5.861, 13.188], [4.11, 10.467, 9.718], [9.999, 1.652, 11.027], [8.524, 2.52, 15.53], [6.997, 2.182, 15.973], [2.506, 2.753, 12.278], [4.4, 7.922, 9.99], [5.422, 9.705, 11.848], [2.017, 9.116, 10.723], [1.525, 9.84, 12.138], [0.047, 4.848, 11.068], [1.808, 2.898, 5.72], [3.081, 8.616, 6.58], [3.861, 9.693, 18.142], [2.159, 8.482, 23.907], [7.742, 2.346, 18.815], [5.659, 8.48, 23.903], [4.01, 7.085, 17.711], [0.418, 6.5, 19.774], [2.169, 4.057, 17.002], [3.91, 2.083, 23.469], [2.061, 4.964, 20.203], [3.955, 0.752, 19.633], [5.582, 7.337, 19.791], [9.438, 8.394, 16.346], [3.912, 3.552, 22.078], [7.411, 3.551, 22.087], [5.814, 3.373, 18.826], [2.168, 6.039, 23.851], [0.802, 2.92, 15.03], [0.409, 3.555, 22.09], [7.409, 2.078, 23.474], [8.445, 3.667, 14.359], [5.63, 9.982, 20.114], [9.159, 6.038, 23.858], [3.968, 6.093, 19.688], [0.423, 0.69, 19.622], [3.041, 2.453, 19.926], [0.436, 8.176, 18.504], [2.129, -0.241, 20.168], [2.163, 3.231, 23.899], [7.413, 0.826, 21.887], [5.708, 8.684, 18.214], [3.918, 6.08, 21.893], [0.402, 0.829, 21.892], [2.347, 7.347, 19.629], [5.662, 4.67, 22.375], [0.407, 8.801, 22.093], [7.412, 6.079, 21.896], [1.796, 6.873, 16.301], [3.908, 8.8, 22.086], [9.157, 3.23, 23.907], [9.074, 3.83, 18.626], [1.848, 3.44, 18.848], [3.911, 7.332, 23.48], [2.36, 8.352, 17.768], [0.409, 7.334, 23.486], [9.159, 4.671, 22.383], [10.518, 2.686, 19.533], [5.661, 0.787, 23.839], [7.41, 7.331, 23.483], [3.908, 0.826, 21.887], [9.14, 5.031, 20.269], [7.412, 8.798, 22.089], [5.661, 6.036, 23.852], [0.562, 4.714, 15.946], [0.408, 2.083, 23.477], [5.671, 2.0, 20.227], [5.66, 9.914, 22.37], [0.411, 6.081, 21.901], [9.157, 8.482, 23.911], [2.158, 9.918, 22.376], [5.657, 3.228, 23.9], [7.386, 6.31, 19.738], [9.387, 3.479, 16.654], [4.414, 3.465, 15.325], [0.169, 5.2, 18.14], [2.158, 0.791, 23.844], [9.158, 9.918, 22.377], [7.286, 0.709, 19.82], [2.162, 4.671, 22.377], [9.084, 7.528, 19.816], [9.156, 0.788, 23.85], [9.454, 1.207, 15.401], [4.2, 4.59, 18.257], [5.104, 0.454, 14.192], [1.585, 1.49, 17.979], [3.636, 5.388, 16.308], [9.474, 5.438, 12.104], [10.05, 0.029, 17.888], [8.36, 5.513, 13.678], [1.47, 9.458, 16.146], [7.303, 4.819, 18.344], [0.455, 7.993, 15.073], [0.855, 0.952, 16.195], [5.411, 6.036, 15.649], [9.139, -0.215, 20.234], [4.843, 1.742, 17.848], [9.056, 8.785, 18.119], [6.0, 7.546, 14.782], [5.861, 8.752, 16.181], [2.646, 3.007, 14.256], [7.378, 9.971, 18.213], [2.812, 1.35, 15.436], [5.034, 1.639, 15.821], [7.446, 7.51, 18.04], [7.813, 7.414, 14.378], [10.094, 6.081, 14.816], [2.333, 4.986, 14.712], [5.675, 4.831, 20.3]]}, "run_times": ["melt and quench of 2 cells with the learned potential PET-MAD, 64 runs (169 atoms): 3,575 to 5,745 s each on 4 vCPUs (AMD EPYC).", "r²SCAN relaxation, 128 runs (169 atoms): 101 to 1,097 s each on 16 vCPUs (AMD EPYC, Intel Xeon).", "HSE06 single point, 4 runs (169 atoms): 649 to 826 s each on 16 vCPUs (AMD EPYC, Intel Xeon)."]}